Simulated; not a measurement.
{"formula": "FeTaTe2", "space_group": "Cm", "property": "magnetic ground state among collinear orders", "method": {"name": "r²SCAN+rVV10", "program": "dft", "known_error": "On insulators without a U in our tests, it told rightly whether a magnet has a net moment or is an antiferromagnet in 124 of 135, missed measured ordered moments by 0.4 μB on average, and gave an order to 9 of 22 that really have none. Its competing phases and elements may have used any of our builds. Put on one zero, their energies agreed within 0.13 meV per atom in nine of ten, but about one magnetic run in fifty ended in another state."}, "notes": ["The moments are spins alone, and a site's is that within a sphere whose radius is about 0.4 of its atom's shortest bond.", "The values with spin–orbit coupling rest on a further run, with no atom moved and the spins started along c. All the others leave it out.", "r²SCAN's large moments can open a gap in a chalcogenide or pnictide of Fe, Co or Ni that is really a metal, as FeSe is, though a real gap may also be over twice as wide.", "r²SCAN puts the magnetic metals Cr, Fe and Co too low in energy beside many of their compounds, so this crystal's energy above the hull may be too high."], "caution": "Some of these results are doubtful; see the notes after them.", "values": {"magnetic_order": "antiferromagnetic", "kind_of_order_is_decided_in_this_method": true, "net_moment_μB_per_formula_unit": 0.0, "site_moments_μB": {"Fe": [1.54, -1.54], "Ta": [0.09, -0.09]}, "with_spin_orbit": {"sizes_of_spin_moments_μB": {"Fe": 1.53}}, "without_it_on_the_same_k_points": {"sizes_of_spin_moments_μB": {"Fe": 1.54}}, "list_of_orders": [{"order": "spins opposed in 2/3 of the Fe–Fe pairs at 4.06 Å, half at 6.85 Å and 2/3 at 7.03 Å", "energy_meV_per_magnetic_atom": -36}, {"order": "spins opposed in 2/3 of the Fe–Fe pairs at 4.06 Å, none at 6.85 Å and 2/3 at 7.03 Å", "energy_meV_per_magnetic_atom": -36}, {"order": "the ground state's order (spins opposed in 2/3 of the Fe–Fe pairs at 4.06 Å, all at 6.85 Å and 2/3 at 7.03 Å)", "energy_meV_per_magnetic_atom": -36}, {"order": "spins opposed in 2/3 of the Fe–Fe pairs at 4.06 Å, all at 6.85 Å and 1/3 at 7.03 Å", "energy_meV_per_magnetic_atom": -31}, {"order": "parallel spins on Fe with Ta opposed", "energy_meV_per_magnetic_atom": 0}]}, "structure": {"cell": {"a": 7.028, "b": 4.061, "c": 6.82, "beta": 90.24}, "sites": [["Fe", "2a", 0, 0, 0], ["Ta", "2a", 0.3375, 0, 0.1397], ["Te", "2a", 0.0062, 0, 0.3811], ["Te", "2a", 0.6676, 0, 0.8595]], "relaxed_in": "r²SCAN+rVV10", "starting_structure": "a calculated one from the Alexandria database"}, "ground_state": {"method": "r²SCAN+rVV10", "program": "dft", "energy_above_hull_meV_per_atom": 98}, "notes_on_the_results": {"notes": ["By their coarse meshes of k-points, the list's energies can be several meV off.", "The crystal's structure is within 0.1 Å of space group P3m1.", "Another structure of this formula, one built by analogy with a form of CoTaTe₂, in space group P2_1/c, lies 50 meV per atom below the crystal.", "Spins are opposed in 2/3 of the Fe–Fe pairs at 4.06 Å.", "This is the lowest state found from 14 collinear starts. The list's distances and energies, per Fe, are from rougher runs with fewer k-points, on the structure relaxed from parallel spins. With the two compared states relaxed and with the full k-points, this state lies 38 meV per Fe below the state whose large Fe spins are parallel. The order that is lowest in the list ends 0.1 meV per Fe above this one. The list leaves out further states, from −31 up. In the list, the states at −31 and 0 are metals."]}}